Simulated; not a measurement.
{"formula": "TlInSiF6", "space_group": "P3m1", "property": "orbital make-up of the electronic states", "method": {"name": "r²SCAN, with Löwdin's projections of the states", "program": "our DFT code", "known_error": "In our tests on 61 crystals, our DFT code and VASP agreed within 0.05 eV on a centre and 1 point on a share nine times in ten, but another choice of orbitals often changes a share by 10 to 60% of itself, and typically moves a centre by 0.1 eV, or by 0.3 for an early metal's d and 0.7 for a metal's p."}, "notes": ["Our DFT code projects the states on free atoms' orbitals, made orthogonal by Löwdin's method, and our own script averages over energy, so counts and shares are approximate.", "A shell's centre is the mean energy of the middle 80% of its filled states, over all its element's atoms, and its marks are the means around their 10% and 90% points. Its count includes its share of the bonds, so a formally empty shell has one too.", "What a shell has below the lowest energy that is counted, as in the 2s bands of N, O and F, is left out, so its count can be short.", "Energies are from the valence-band top, and states are counted down to −12 eV, or −17 for Tl 6s and In 5s. A shell may have gaps between its marks, so its centre is a mean and needn't be a level. Weight in a distant band can pull a mark far out, and the centre too.", "The shares of the highest filled and the lowest empty state are means over any states that are degenerate with them. Those within 0.3 eV can differ, since a flatter band nearby can outweigh that state.", "The rest of the states lies in shells that aren't named, such as most elements' outer s, or in no orbital, as between the atoms.", "These states are calculated without spin–orbit coupling, which would split In 5p and Tl 6p.", "The remaining notes are on the crystal's structure and ground state.", "Without spin–orbit coupling, the gap in r²SCAN of a halide of Tl or Pb is typically about 10% too narrow.", "With spin–orbit coupling a gap in r²SCAN is usually too narrow, so it needn't be nearer the real one than the gap without."], "structure": {"cell": {"a": 5.718, "c": 4.946}, "sites": [["Tl", "1a", 0, 0, 0], ["In", "1b", "1/3", "2/3", 0.4183], ["Si", "1c", "2/3", "1/3", 0.6637], ["F", "3d", 0.5253, 0.4747, 0.8579], ["F", "3d", 0.8077, 0.1923, 0.4673]], "relaxed_in": "r²SCAN", "starting_structure": "a calculated one from the Alexandria database"}, "values": {"filled_shells": {"Tl 6s": {"electrons_per_atom": 1.9, "centre_eV": -2.5, "lower_mark_eV": -5.4, "upper_mark_eV": -1.4}, "Tl 6p": {"electrons_per_atom": 0.4, "centre_eV": -3.87, "lower_mark_eV": -6.1, "upper_mark_eV": -0.4}, "In 5s": {"electrons_per_atom": 1.8, "centre_eV": -0.74, "lower_mark_eV": -4.8, "upper_mark_eV": 0.0}, "In 5p": {"electrons_per_atom": 0.4, "centre_eV": -4.24, "lower_mark_eV": -6.1, "upper_mark_eV": -1.7}, "Si 3p": {"electrons_per_atom": 0.7, "centre_eV": -6.2, "lower_mark_eV": -6.4, "upper_mark_eV": -5.5}, "F 2p": {"electrons_per_atom": 5.6, "centre_eV": -4.13, "lower_mark_eV": -6.5, "upper_mark_eV": -2.5}}, "shares_within_0.3_eV_of_the_valence_band_top_percent": {"In 5s": 72, "F 2p": 20, "Tl 6p": 3, "Tl 6s": 2, "In 5p": 1, "the rest": 1}, "shares_within_0.3_eV_of_the_conduction_band_bottom_percent": {"In 5p": 46, "Tl 6p": 37, "F 2p": 6, "In 5s": 1, "Si 3p": 1, "the rest": 9}, "shares_of_the_highest_filled_state_percent": {"In 5s": 76, "F 2p": 19, "Tl 6p": 2, "In 5p": 2, "the rest": 1}, "shares_of_the_lowest_empty_state_percent": {"In 5p": 42, "Tl 6p": 41, "F 2p": 3, "the rest": 14}}, "ground_state": {"method": "r²SCAN", "program": "our DFT code", "energy_above_hull_meV_per_atom": 10, "magnetic_order": "none"}, "run_times": {"this_property": ["Our DFT code, r²SCAN single point with density of states (9 atoms, 5×5×5 k-mesh, 11×11×11 k-mesh for the density of states): 16 s on 16 vCPUs (Intel Xeon)."]}}